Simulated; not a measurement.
{"formula": "Sc2RhIrAl4", "space_group": "Amm2", "property": "optical response and colour of a metal", "method": {"name": "r²SCAN", "program": "dft", "known_error": "In our tests on 21 metals, its reflectance near 633 nm missed the measured one by 4 percentage points in the median, but by 19 to 28 in copper, TiN and AuAl₂, and in an earlier test by 38 in VN."}, "notes": ["The spectrum is that of independent particles, without local fields or spin–orbit coupling. The free electrons' damping isn't calculated, but taken as 0.1 eV. The transitions between bands are smeared by 0.1 eV, and their lifetimes, which would smooth peaks and dips, are left out.", "A reflectance is a flat surface's at normal incidence, and the colour is that of its mirror reflection in daylight. They and ε are means over polarisations. The film is free-standing and has that mean ε, and the sunlight is AM1.5G. The sphere is far smaller than the wavelength, and a value for a range is a mean over photon energy.", "The lowest plasmon is taken as the first energy at which ε₁ rises through zero with an ε₂ under 2, or under 5 if that zero is sharp. The strongest peak of energy loss can lie far higher. Over 8 eV ε₁ often grazes zero, so the plasmon can be many eV wide, and another zero could have counted. Its energy hasn't been tested against measurement."], "structure": {"cell": {"a": 6.979, "b": 4.119, "c": 9.525}, "sites": [["Sc", "2a", 0, 0, 0], ["Sc", "2b", 0.5, 0, 0.1387], ["Rh", "2a", 0, 0, 0.2789], ["Ir", "2b", 0.5, 0, 0.8559], ["Al", "4c", 0.1964, 0, 0.714], ["Al", "4c", 0.3022, 0, 0.4216]], "relaxed_in": "r²SCAN", "starting_structure": "a calculated one from the Open Quantum Materials Database"}, "values": {"unscreened_plasma_energy_of_free_electrons_eV": 4.37, "least_unscreened_plasma_energy_over_polarisations_eV": 4.15, "polarisation_of_plasmon_and_onset": "along b", "lowest_plasmon_eV": 17.06, "interband_onset_eV": null, "reflectance_percent": {"450 nm": 45, "550 nm": 51, "633 nm": 57, "650 nm": 57}, "permittivity_at_633_nm": {"ε1": -3.4, "ε2": 16}, "interband_ε2": {"0.5 eV": 50, "0.75 eV": 42, "1 eV": 31, "1.25 eV": 28, "1.5 eV": 24, "2 eV": 15, "3 eV": 12, "5 eV": 8.0}, "plasmonic_quality_−ε1/ε2_at_633_nm": 0.21, "colour_CIELAB": {"L*": 77, "a*": 2, "b*": 6, "C*": 6}, "sunlight_absorbed_by_an_opaque_piece_percent": 41, "daylight_through_a_10_nm_film_percent": 30, "width_of_hyperbolic_range_eV": 0.0, "absorption_of_a_small_sphere_in_water_um2_per_um3": {"400 to 700 nm": 19, "700 to 1350 nm": 5.4}, "mean_interband_ε2_from_800_to_2500_nm": 34}, "ground_state": {"method": "r²SCAN", "program": "dft", "energy_above_hull_meV_per_atom": 70, "magnetic_order": "none"}, "notes_on_the_results": {"notes": ["The free electrons' plasma energy is 4.37 eV (4.2 along a, 4.7 along b and 4.2 along c). The plasmon is given for light polarised along b, where the crystal conducts best. That polarisation's ε₁ first rises through zero at 2.66 eV, but with an ε₂ of 7.9 that is too damped to count as a plasmon. The lowest zero that is sharp, or has little loss, is the plasmon at 17.06 eV.", "For light polarised along b, the ε₂ of the transitions between bands is already over 1 at 0.3 eV, the lowest energy that is looked at, so no onset is given. A clear window, in which it stays under 1 just above the plasmon, is looked for only where the plasmon lies under 5 eV.", "At 633 nm, by axis, ε is −3.9 + 17i along a, −8.6 + 12i along b and 2.3 + 19i along c. Depending on the polarisation, it reflects 56% along a, 64% along b and 51% along c, a contrast of 13 points.", "The absorption of a small sphere of it in water has no strong, clear peak between 0.5 and 5 eV, but rises to 62 μm² per μm³ by 5 eV. The sphere's plasmon needs ε₁ near −3.5 and a small ε₂.", "From 2.56 eV to 5.03 eV, ε₁ is negative for one polarisation and positive for another, and that is the widest of several such stretches. But to count as hyperbolic it has to be larger in size than ε₂ in both, and no such range is 0.05 eV wide. Within that stretch it comes nearest at 3.96 eV, where ε is −2.9 + 8.7i along a, 2.7 + 8.1i along b and 0.43 + 7.6i along c."]}, "run_times": {"this_property": ["r²SCAN single point with independent-particle optics (8 atoms, 480 k-points, 240-point k-mesh for the optics, 97 bands, k·p interpolation between the k-points): 94 s on 4 vCPUs (AMD EPYC)."]}}